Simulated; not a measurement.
{"formula": "K4B10O15(OH)4", "space_group": "C2/c", "property": "point defect", "of": {"defect": "K vacancy", "site": ["K", "8f", 0.2162, 0.3907, 0.347]}, "method": {"name": "DD-RSH-CAM supercell at one k-point, with the atoms held where r²SCAN left them after a search in PBEsol, and corrected for its size", "program": "VASP 6.6.1, with our DFT code for the band gap and the permittivities, and pydefect 0.10.1 for the correction"}, "notes": ["In our tests on nine oxides of Zn, Cd or main-group metals, DD-RSH-CAM's gap was always wider than the measured one, by 0.7 eV on average. So this gap may be too wide, and levels may lie nearer one edge or both than is given.", "The remaining notes are on the crystal's structure and ground state.", "The gap in r²SCAN is typically 20 to 30% too narrow, by our tests."], "caution": "Some of these results are doubtful; see the notes after them.", "values": {"host_band_gap_eV": 10.01, "stable_charges": [0, -1], "further_charges_may_be_stable": true, "transition_levels": [{"charges": "0/-1", "above_valence_band_eV": 3.68, "below_conduction_band_eV": 6.34}]}, "structure": {"cell": {"a": 18.021, "b": 6.852, "c": 13.239, "beta": 95.19}, "sites": [["K", "8f", 0.0611, 0.1333, 0.4326], ["K", "8f", 0.2162, 0.3907, 0.347], ["H", "8f", 0.0625, 0.3428, 0.2239], ["H", "8f", 0.1684, 0.0912, 0.8451], ["B", "8f", 0.036, 0.34, 0.83], ["B", "8f", 0.0828, 0.1569, 0.6879], ["B", "8f", 0.109, 0.3909, 0.9977], ["B", "8f", 0.1303, 0.1645, 0.1453], ["B", "8f", 0.2259, 0.4038, 0.0993], ["O", "4e", 0, 0.5392, 0.25], ["O", "8f", 0.019, 0.2063, 0.6299], ["O", "8f", 0.0731, 0.4598, 0.9104], ["O", "8f", 0.0887, 0.2327, 0.0495], ["O", "8f", 0.0939, 0.2267, 0.233], ["O", "8f", 0.0957, 0.2191, 0.7866], ["O", "8f", 0.136, 0.0474, 0.6455], ["O", "8f", 0.1739, 0.4949, 0.0317], ["O", "8f", 0.2049, 0.0123, 0.8883], ["O", "8f", 0.2089, 0.2414, 0.1503]], "relaxed_in": "r²SCAN", "starting_structure": "a measured one from the Crystallography Open Database"}, "ground_state": {"method": "r²SCAN", "program": "our DFT code", "energy_above_hull_meV_per_atom": 0, "magnetic_order": "none"}, "notes_on_the_results": {"notes": ["Charges from +1 to −1 were calculated, in a supercell of 148 atoms whose images lie 9.6 Å apart. There, at one mean-value k-point, away from Γ, VASP relaxed eight defect structures with PBEsol, and then, with r²SCAN, the best at each charge that the defect held. A relaxation stops, often at its first step in the second functional, once it is predicted to gain under 4 meV more in the first or 8 meV in the second, and that gain is counted. One that runs out of steps may have up to 50 meV left. The size correction (after Kumagai and Oba) uses a static permittivity of 4.8 to 5.6 by axis. Of two sites it is on the one that is lowest at a charge of −1, by 0.18 eV in PBEsol. Its other charges were started only there, and on another site its levels may differ.", "VASP then ran DD-RSH-CAM on three of the defect's structures and on the perfect cell, with the atoms held. Those are the states that were stable in r²SCAN or might become so, and the hybrid hasn't tested any other charge. The valence-band top is the perfect cell's highest level, moved by r²SCAN's step from its k-point to the true top, and the gap of 10.0 eV is DD-RSH-CAM's by our DFT code. DD-RSH-CAM's share of exact exchange falls from 100% at short range to 43% at long range, which is the inverse of the crystal's electronic permittivity, and is half way between at 0.3 Å.", "As the Fermi level rises through the gap, the defect's charge goes from 0 to −1. (0/−1) lies 3.68 eV above the valence-band top and 6.34 eV below the conduction-band bottom. No positive state was found to be stable in the gap (but no starting structure put a second hole into the first one's distortion).", "Counting from the valence-band top, the study from r²SCAN's energies, in HSE06's gap of 7.0 eV, has (0/−1) at 2.32 eV. That puts (0/−1) 4.69 eV below HSE06's conduction-band bottom. That study's energy at a charge of 0 isn't plain r²SCAN's, whose self-interaction tends to spread a carrier. The trapped hole's energy is taken from its orbital, as calculated in the same structure without that carrier.", "At a charge of −1, its 7 nearest O (at first 2.69 to 2.96 Å away) move by up to 0.2 Å outwards, its nearest H (at first 3.10 Å away) moves by under 0.05 Å on average, and its nearest B (at first 3.26 Å away) moves by under 0.05 Å on average. At a charge of 0, with one unpaired electron and 89% of the atoms' spin on one O, its 7 nearest O (at first 2.69 to 2.96 Å away) move by up to 0.2 Å outwards and 0.1 Å inwards, its nearest H (at first 3.10 Å away) moves about 0.3 Å outwards, and its nearest B (at first 3.26 Å away) moves about 0.05 Å inwards.", "At a charge of 0, DD-RSH-CAM leaves a force of 2.1 eV/Å, net of any in the perfect cell, on an atom, so that state might gain up to some tenths of an eV by relaxing. With self-interaction taken out, the study in r²SCAN traps a hole 2.32 eV from the valence-band top, at a charge of 0. Methods can differ by half an eV or more on such a carrier, even on one structure."], "on_the_method": {"known_error": "This sort of defect wasn't checked systematically, but donors' levels deeper than 0.1 eV were 0.4 eV from measured ones on average, and anion vacancies' 0.2 eV."}}, "run_times": {"this_property": ["Our DFT code, r²SCAN DFPT permittivity and Born charges with their ground state (74 atoms, 15 k-points, further k-points of its own for the field's response): 52 s on 16 vCPUs (Intel Xeon).", "Our DFT code, RPA@r²SCAN dielectric matrix at one q-point with its ground state (74 atoms, 3 k-points, 3,396 empty bands, 100 eV screening cutoff): 6.5 min on 16 vCPUs (Intel Xeon).", "Our DFT code, DD-RSH-CAM single point (74 atoms, 9 k-points): 2.6 min on 32 vCPUs (Intel Xeon).", "Our DFT code, DD-RSH-CAM's screened stand-in single point with band energies (74 atoms, 9 k-points, bands at 1 k-point): 3.8 min on 32 vCPUs (Intel Xeon).", "Our DFT code, r²SCAN single point (74 atoms, 15 k-points): 25 s on 16 vCPUs (Intel Xeon).", "Our DFT code, HSE06 single point with band energies (74 atoms, 9 k-points, bands at 1 k-point): 3.9 min on 32 vCPUs (Intel Xeon).", "Our DFT code, r²SCAN single point with band energies (74 atoms, 30 k-points, bands at 4 k-points): 21 s on 16 vCPUs (Intel Xeon).", "Our DFT code, r²SCAN DFPT Γ-point phonons, permittivity and Born charges with their ground state (74 atoms, 15 k-points, further k-points of its own for the field's response): 6.8 min on 16 vCPUs (Intel Xeon).", "pydefect, finite-size charge corrections, 15 runs: 1 to 4 s each on 4 vCPUs, summing to 37 s.", "Its runs, timed or not, include those on the perfect crystal, and the semilocal search for the defect's structures."]}}